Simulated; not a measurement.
{"formula": "Sr2Zr3O8", "space_group": "C2/m", "property": "electric field gradients and quadrupole couplings", "method": {"name": "r²SCAN", "program": "dft", "known_error": "In our tests on 74 crystals, 83 quadrupole couplings of various elements lay typically 10% from the measured ones, and within 25% four times in five, though small ones can be far off."}, "notes": ["The gradients are for atoms at rest. Vzz is the tensor's principal value of largest size. A coupling is the size of eQVzz/h, for the isotope's tabulated quadrupole moment Q (Stone, IAEA, INDC(NDS)-0833, 2021). A site's number counts its element's sites in the structure's order.", "The remaining notes are on the crystal's structure and ground state.", "The gap in r²SCAN is typically 20 to 30% too narrow, by our tests."], "values": {"sites": {"Sr": {"Vzz_1e21_V_per_m2": -4.48, "asymmetry": 0.06, "isotope": "87Sr", "quadrupole_coupling_size_MHz": 33.1, "highest_NQR_line_MHz": 5.51}, "Zr1": {"Vzz_1e21_V_per_m2": -9.67, "asymmetry": 0.54, "isotope": "91Zr", "quadrupole_coupling_size_MHz": 41.1, "highest_NQR_line_MHz": 11.7}, "Zr2": {"Vzz_1e21_V_per_m2": 9.52, "asymmetry": 0.14, "isotope": "91Zr", "quadrupole_coupling_size_MHz": 40.5, "highest_NQR_line_MHz": 12.1}, "O1": {"Vzz_1e21_V_per_m2": 1.97, "asymmetry": 0.28, "Vzz_axis": "along b", "isotope": "17O", "quadrupole_coupling_size_MHz": 1.22, "highest_NQR_line_MHz": 0.36}, "O2": {"Vzz_1e21_V_per_m2": -0.51, "asymmetry": 0.36, "Vzz_axis": "along a", "isotope": "17O", "quadrupole_coupling_size_MHz": 0.317, "highest_NQR_line_MHz": 0.093}, "O3": {"Vzz_1e21_V_per_m2": -1.44, "asymmetry": 0.37, "Vzz_axis": "at 82° to its shortest bond (to Zr)", "isotope": "17O", "quadrupole_coupling_size_MHz": 0.89, "highest_NQR_line_MHz": 0.26}}}, "structure": {"cell": {"a": 11.857, "b": 6.581, "c": 5.492, "beta": 110.93}, "sites": [["Sr", "4i", 0.2801, 0, 0.842], ["Zr", "2a", 0, 0, 0], ["Zr", "4h", 0, 0.2631, 0.5], ["O", "4i", 0.0966, 0, 0.4079], ["O", "4i", 0.3972, 0, 0.5465], ["O", "8j", 0.1037, 0.2163, 0.8916]], "relaxed_in": "r²SCAN", "starting_structure": "a guess, made by putting other elements into a structure that a learned potential had relaxed, and scaling its cell"}, "ground_state": {"method": "r²SCAN", "program": "dft", "energy_above_hull_meV_per_atom": 62, "magnetic_order": "none"}, "notes_on_the_results": {"notes": ["By Löwdin's projections, O1's p orbital along the axis of Vzz holds 1.65 electrons, and the two across it 1.68 each on average; O2's p orbital along the axis of Vzz holds 1.65 electrons, and the two across it 1.66 each on average; O3's p orbital along the axis of Vzz holds 1.69 electrons, and the two across it 1.66 each on average. These counts move charge from anions to cations, so they compare only between sites with like neighbours, and to about 0.03 electron. In our tests an imbalance of under 0.2 electron followed the gradient poorly."]}, "run_times": {"this_property": ["r²SCAN single point with electric field gradients (13 atoms, 216 k-points): 18 s on 4 vCPUs (AMD EPYC).", "r²SCAN single point (13 atoms, 216 k-points): 27 s on 4 vCPUs (AMD EPYC).", "Together these used 3.0 vCPU-minutes."]}}